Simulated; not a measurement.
{"formula": "Ca2AgAu3", "space_group": "Cm", "property": "orbital make-up of the electronic states", "method": {"name": "r²SCAN, with Löwdin's projections of the states", "program": "our DFT code", "known_error": "In our tests on 61 crystals, our DFT code and VASP agreed within 0.05 eV on a centre and 1 point on a share nine times in ten, but another choice of orbitals often changes a share by 10 to 60% of itself, and typically moves a centre by 0.1 eV, or by 0.3 for an early metal's d and 0.7 for a metal's p."}, "notes": ["Our DFT code projects the states on free atoms' orbitals, made orthogonal by Löwdin's method, and our own script averages over energy, so counts and shares are approximate.", "A shell's centre is the mean energy of the middle 80% of its filled states, over all its element's atoms, and its marks are the means around their 10% and 90% points. Its count includes its share of the bonds, so a formally empty shell has one too.", "Energies are from the Fermi level, and states are counted down to −12 eV. A shell may have gaps between its marks, so its centre is a mean and needn't be a level. Weight in a distant band can pull a mark far out, and the centre too.", "Densities of states are of both spins, and are converged to about 5%, except beside narrow peaks and in dips. Those at the Fermi level are averaged over about 0.1 eV, so beside a steep edge they take in its tail.", "The empty d shell of Ca is projected on for the shares, and not for the counts.", "The d shell of Ca is wide enough to take in part of the neighbours' states, so its weight at the Fermi level can be too high.", "These states are calculated without spin–orbit coupling, which would split Au 5d."], "caution": "Some of these results are doubtful; see the notes after them.", "structure": {"cell": {"a": 10.758, "b": 4.6, "c": 7.102, "beta": 129.96}, "sites": [["Ca", "2a", 0, 0, 0], ["Ca", "2a", 0.0885, 0, 0.5899], ["Ag", "2a", 0.3806, 0, 0.189], ["Au", "2a", 0.3831, 0, 0.5994], ["Au", "2a", 0.6996, 0, 0.406], ["Au", "2a", 0.7069, 0, 0.994]], "relaxed_in": "r²SCAN", "starting_structure": "a calculated one from the Open Quantum Materials Database"}, "values": {"filled_shells": {"Ag 4d": {"electrons_per_atom": 9.9, "centre_eV": -4.94, "lower_mark_eV": -5.9, "upper_mark_eV": -3.4}, "Au 5d": {"electrons_per_atom": 9.8, "centre_eV": -4.56, "lower_mark_eV": -5.8, "upper_mark_eV": -3.1}}, "states_at_the_fermi_level_per_eV_per_atom": 0.3, "mean_states_per_eV_per_atom_in_ranges_from_the_fermi_level": {"−1.5 to 0 eV": 0.27, "−0.3 to 0 eV": 0.29, "0 to 0.3 eV": 0.33, "0 to 1.5 eV": 0.51}, "shares_at_the_fermi_level_percent": {"Ca 3d": 29, "Au 5d": 7, "Ag 4d": 1, "the rest": 62}, "states_at_the_fermi_level_per_eV_per_atom_of_its_element": {"Ca 3d": 0.26, "Ag 4d": 0.026, "Au 5d": 0.043}}, "ground_state": {"method": "r²SCAN", "program": "our DFT code", "energy_above_hull_meV_per_atom": 15, "magnetic_order": "none"}, "notes_on_the_results": {"notes": ["Within 1.5 eV of the Fermi level the density of states, per eV and atom and averaged over about 0.1 eV, is highest (0.64) at +1.25 eV. Within 1.5 eV of the Fermi level it is lowest (0.22) at the lower end of that range.", "The rest of the states lies in shells that aren't named, such as most elements' outer s, or in no orbital, as between the atoms. At the Fermi level it is so large that the named shells are a poor description. Most metals' empty p shells aren't projected on, so their neighbours' counts and shares take in part of that weight."]}, "run_times": {"this_property": ["Our DFT code, r²SCAN single point with density of states, 2 runs (6 atoms, 9×9×9 k-mesh, 16×16×16 k-mesh for the density of states): 67 to 69 s each on 16 vCPUs (AMD EPYC).", "Of these, the runs added for the analysis of the shells (methods run: r²SCAN) used 18 vCPU-minutes.", "Of these, the runs added for the analysis of the Fermi level (methods run: r²SCAN) used 18 vCPU-minutes.", "A calculation may also rest on runs that weren't added for it."]}}